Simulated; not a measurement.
{"formula": "Ag2TiF6", "space_group": "P4_2/mnm", "property": "large polarons", "method": {"name": "r²SCAN, by Fröhlich's model and Feynman's solution of it, from the band masses, the Born charges and the vibrations at Γ", "program": "dft", "known_error": "In our tests on six simple semiconductors and halides, the electrons' coupling lay within 20% of the value that follows from measurements in five (listed by Devreese, arXiv:cond-mat/0004497) and was half of it in CuCl (whose measured phonon we took from memory), and holes, edges of d or f bands and compounds of Pb, Bi or Po weren't tested."}, "notes": ["Masses are in electron masses, at the polar phonons' energy from each band edge, and α is the Fröhlich coupling. The model leaves out short-range forces, which can trap a carrier whatever its α.", "The remaining notes are on the crystal's structure and ground state.", "r²SCAN puts Cu's and Ag's filled d levels too high, so such a compound's gap is typically 1 to 2 eV too narrow, and can close."], "caution": "Some of these results are doubtful; see the notes after them.", "structure": {"cell": {"a": 5.188, "c": 10.321}, "sites": [["Ag", "4e", 0, 0, 0.3406], ["Ti", "2a", 0, 0, 0], ["F", "4f", 0.2548, 0.2548, 0], ["F", "8j", 0.3226, 0.3226, 0.3683]], "relaxed_in": "r²SCAN", "starting_structure": "a calculated one from the Alexandria database"}, "values": {"electron_frohlich_coupling": null, "electron_polaron_binding_meV": null, "electron_polaron_mass_m_e": null, "hole_frohlich_coupling": null, "hole_polaron_binding_meV": null, "hole_polaron_mass_m_e": null, "mean_longitudinal_polar_phonon_meV": null}, "ground_state": {"method": "r²SCAN", "program": "dft", "energy_above_hull_meV_per_atom": 11, "magnetic_order": "none"}, "notes_on_the_results": {"notes": ["A vibration at Γ is imaginary, at 32i cm⁻¹, so the crystal would distort. That vibration's kinetic energy is 100% F.", "ε∞ is 2.85. What follows is for the undistorted crystal, and leaves out any vibration that stays imaginary with the long wave's own field. By the others, 1/ε∞ − 1/ε₀, as a mean over directions, is 0.234. The longitudinal polar modes that screen most lie between 14 and 79 meV. One mean stands for them only roughly. Of all this, only ε∞ counts as a value.", "Electrons, at Γ: the conductivity mass is 3.9, and α uses ⟨√m⟩² = 4.0. Summed over the polar modes, α is 9.54, and with a mean phonon of 39 meV the length √(ħ/2mω) is 4.9 Å. The polaron is bound by 488 meV, and its mass is 400. The polaron's binding and mass are unsure, since so strongly coupled a carrier may well trap itself and hop, which a large polaron's model doesn't describe. Another valley at M, 0.10 eV further from the gap, is left out. None of these numbers for the electrons counts as a value, since the crystal would distort.", "Holes, at Γ: the conductivity mass is 6.6, and α uses ⟨√m⟩² = 10. Summed over the polar modes, α is 15.70, and with a mean phonon of 38 meV the length √(ħ/2mω) is 3.1 Å. The polaron is bound by 1110 meV, and its mass is 47000. With the band's anisotropy, the coupling is taken to add to the polaron's mass as α = 25.03 would in a round band. By direction and band, the masses run from about 2.1 to 50 or more, so one mass stands for them only roughly. The polaron's binding and mass are unsure, since so strongly coupled a carrier may well trap itself and hop, which a large polaron's model doesn't describe. None of these numbers for the holes counts as a value, since the crystal would distort.", "The remaining notes are on the crystal's structure and ground state.", "The crystal lies 11 meV per atom above another structure of this formula, one built by analogy with a form of Li₂HfF₆, in space group P-31m."]}, "run_times": {"this_property": ["r²SCAN DFPT Γ-point phonons, permittivity and Born charges with their ground state (18 atoms, 64 k-points, further k-points of its own for the field's response): 52 s on 16 vCPUs (AMD EPYC).", "r²SCAN single point with band energies (18 atoms, 36 k-points, bands at 49 k-points): 7 s on 16 vCPUs (AMD EPYC).", "r²SCAN single point with band energies, 3 runs (18 atoms, 36 k-points, bands at 3 k-points): 6 to 7 s each on 4 vCPUs (AMD EPYC), summing to 20 s.", "Together these used 17 vCPU-minutes."]}}